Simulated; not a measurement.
{"formula": "BaNiScS3", "space_group": "P-1", "property": "Bader charges", "method": {"name": "r²SCAN, with Bader's analysis of the density", "program": "our DFT code", "known_error": "In our tests on over 100 crystals, our DFT code's and VASP's mean charges of an element differed by 0.01 e in the median, and by about 0.3 e at most, in perchlorates, where our DFT code's match a calculation with all the electrons."}, "notes": ["Sites are numbered by element in the order of the structure's list, and are given only where an element's atoms differ by 0.05 e or more.", "A Bader charge is not an oxidation state: in a salt it's usually smaller, and in an alloy it also counts how the atoms share the space.", "Our own script averages the atoms' charges, and gives any maximum of the density on a bond between two like atoms of a non-metal or metalloid to those atoms.", "The remaining notes are on the crystal's structure and ground state.", "r²SCAN's large moments can open a gap in a chalcogenide or pnictide of Fe, Co or Ni that is really a metal, as FeSe is, though a real gap may also be over twice as wide.", "r²SCAN can choose the wrong magnetic order, or give one to a crystal that really has none."], "structure": {"cell": {"a": 3.848, "b": 8.292, "c": 8.741, "alpha": 72.05, "beta": 89.72, "gamma": 89.7}, "sites": [["Ba", "2i", 0.2445, 0.2939, 0.2455], ["Ni", "2i", 0.2171, 0.422, 0.5843], ["Sc", "2i", 0.2471, 0.8236, 0.1563], ["S", "2i", 0.2519, 0.9611, 0.8438], ["S", "2i", 0.2532, 0.3829, 0.8598], ["S", "2i", 0.2661, 0.7144, 0.4628]], "relaxed_in": "r²SCAN", "starting_structure": "a calculated one from the Alexandria database"}, "values": {"mean_charges_e": {"Ba": 1.46, "Ni": 0.42, "Sc": 1.86, "S": -1.25}, "charges_of_unlike_sites_e": {"S1": -1.35, "S2": -1.3, "S3": -1.1}, "mean_basin_volumes_Å3": {"Ba": 26.0, "Ni": 12.2, "Sc": 10.2, "S": 28.0}}, "ground_state": {"method": "r²SCAN", "program": "our DFT code", "energy_above_hull_meV_per_atom": 31, "magnetic_order": "antiferromagnetic"}, "notes_on_the_results": {"notes": ["The remaining notes are on the crystal's structure and ground state.", "The crystal's relaxation began in space group P2_1/m with 12 atoms in the primitive cell, and didn't keep that symmetry.", "Against the structure on which the magnetic orders were first compared, the lowest one's relaxation shifts atoms by up to 0.13 Å."]}, "run_times": {"this_property": ["Our DFT code, r²SCAN single point with Bader charges (24 atoms, 80 k-points, spin-polarised): 69 s on 16 vCPUs (AMD EPYC)."]}}